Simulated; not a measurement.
{"formula": "MoO3", "space_group": "P4/nmm", "property": "infrared spectrum", "method": {"name": "r²SCAN, from the harmonic vibrations at Γ and the Born charges", "program": "dft", "known_error": "In our tests of r²SCAN on 200 measured infrared and Raman lines of 41 crystals, half of the frequencies were within 1.6% and nine in ten within 7%, soft ones worst, but no intensity was compared with a measurement."}, "notes": ["Only a few kinds of bond are examined in naming a mode's motion, so it may also stretch others.", "The lines are at their harmonic, transverse frequencies, and a negative one is imaginary. Stability away from Γ wasn't calculated. Intensities are areas, averaged over directions and for a mole of the formula as it's written. A relative one has the largest as 100, and is null where symmetry forbids the line. Brackets give the direction of the field that is absorbed. Only the main shares of the kinetic energy are given."], "caution": "Some of these results are doubtful; see the notes after them.", "structure": {"origin_choice": 2, "cell": {"a": 5.25, "c": 4.126}, "sites": [["Mo", "2c", 0.25, 0.25, 0.0866], ["O", "2c", 0.25, 0.25, 0.4979], ["O", "4d", 0, 0, 0]], "relaxed_in": "r²SCAN", "starting_structure": "a calculated one from the Alexandria database"}, "values": {"infrared_active_lines": 7, "strongest_line_cm-1": null}, "ground_state": {"method": "r²SCAN", "program": "dft", "energy_above_hull_meV_per_atom": 29, "magnetic_order": "none"}, "notes_on_the_results": {"notes": ["In r²SCAN the least direct gap is only 0.12 eV, under our limit of 0.3 eV, below which the response to a field may not be converged. So the spectrum's numbers are only as calculated, and the instability is unsure too. None but the number of lines counts as a value.", "By symmetry, the optical modes are 2A1g + 2Eg, seen in Raman spectra alone; 3A2u + 4Eu, seen in infrared spectra alone; and A1u + 2B1u + B2u, seen in neither.", "The mode at 288i cm⁻¹ would give the strongest line if its frequency were real.", "The Born charges, as means over directions and each element's atoms, are 9.99 for Mo and −3.33 for O. A line's dipole needn't follow from the mean Born charges, since their principal values run from 5.29 to 12.35 for Mo and from −9.48 to −0.69 for O.", "An imaginary frequency means that in r²SCAN the crystal would distort along that vibration. Moving the atoms along the vibration at 563i cm⁻¹ would lower the space group to P-42_1m.", "The highest longitudinal wave lies at 1024 cm⁻¹.", "The remaining notes are on the crystal's structure and ground state.", "The crystal lies 29 meV per atom above another structure of this formula, one from the Materials Project in space group P2_1/c.", "In r²SCAN, a gap as narrow as this crystal's is often half the real one, or less."]}, "run_times": {"this_property": ["r²SCAN DFPT Γ-point phonons, permittivity and Born charges with their ground state (8 atoms, 300 k-points, 2,916-point k-mesh for the density and further k-points of its own for the field's response): 48 s on 16 vCPUs (AMD EPYC)."]}}